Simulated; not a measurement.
{"material": "amorphous SiO₂/largely crystalline HfO₂ with an oxide layer of 50% Dy and 50% La", "family": "dipole layers between amorphous silica and largely crystalline hafnia", "design": {"dopant": "La", "codopant": "Dy", "share": 50}, "added_cations_1e14_per_cm2": {"Dy": 3.63, "La": 3.63}, "method": "Learned potentials made this structure. NEP89 quenched the two films, and PET-MAD relaxed them, and then, with every mass set to 25 u, melted the middle of the stack at 5000 K, held it at 3200 K for 4.5 ps, cooled it to 1400 K in 9 ps and then to 100 K, and relaxed it. r²SCAN in our DFT code at 500 eV (PAW, Γ point, dipole correction) then relaxed it for up to 12 steps, towards 0.12 eV/Å. Atoms tagged 0 stayed where the potentials put them, and those tagged 2 moved as one body. The undoped stacks' and crystalline oxides' values were calculated beforehand in our DFT code, with the same PAW files. A threshold shift is the vacuum step of a blank, which is the same stack with a layer of HfO₂, less this stack's. The learned potential is poor for open 4f shells, so it melted Y in place of Dy, and only the DFT relaxation tells the two apart. There Dy is trivalent, with its 4f electrons held in the core, so their levels are left out of the gap.", "check_against_measurements": "This method missed its check: for six elements, differences between mean shifts were 0.32 V off, where 0.25 was allowed and predicting no change gives 0.44. That supports a large change's direction, and not its size. The other quantities are unchecked. Measured with Dy alone, in other stacks: about −0.25 V from a 1 nm cap, of which an unknown share reached the interface (Van Elshocht et al., Journal of Vacuum Science and Technology B 27, 209, 2009).", "limits": "There is no silicon channel, gate metal or fixed charge, and the layer was put at the interface by hand. The potentials have no explicit long-range electrostatics. PET-MAD's energies favour large dipoles more than r²SCAN's do, so it probably exaggerates differences between layers. The slab's free faces can set its gap. The melt's height is fixed by an assumed volume for each oxide, which the added thickness mostly repeats.", "note": "This is one small glass. Its step scatters from glass to glass by 0.6 to 1.2 V, depending on the layer, so only the mean of many is a prediction. A state's shares are as our DFT code divides it among the atoms, and another division would give other shares.", "caution": "Some of these results are doubtful; see the notes after them.", "zero_of_the_shifts": "The blank only adds HfO₂ to HfO₂, which should shift nothing, yet its vacuum step lies 0.26 ± 0.05 V from that of the stack with no layer, for an unknown cause. So the zero of these shifts is unsure by about that much, and those from the blank were mostly more negative than the measured ones.", "threshold_shift_of_all_cells_V": {"mean": -0.479, "standard_error": 0.073, "cells": 128, "mean_from_the_stack_with_no_layer": -0.215}, "r2SCAN": {"vacuum_step_hafnia_less_silica_eV": -1.065, "slab_gap_eV": 4.498, "highest_filled_state_shares": {"O": 0.93, "Si": 0.0, "Hf": 0.01, "La": 0.04, "Dy": 0.01}, "lowest_empty_state_shares": {"O": 0.55, "Si": 0.02, "Hf": 0.1, "La": 0.19, "Dy": 0.14}, "threshold_shift_V": -0.23, "largest_force_left_eV_per_angstrom": 0.555, "dopants": {"Dy": {"effective_coordination_number": 5.49, "oxygen_bond_angstrom": 2.257, "share_of_its_oxygens_on_Si": 0.14, "share_of_its_oxygens_on_Hf": 0.73}, "La": {"effective_coordination_number": 4.2, "oxygen_bond_angstrom": 2.362, "share_of_its_oxygens_on_Si": 0.36, "share_of_its_oxygens_on_Hf": 0.43}}, "Si_O_Si_bridges": 45, "oxygens_on_one_Si": 6, "O_O_bonds": 0}, "structure_from_the_learned_potentials": {"cell_angstrom": [10.5, 10.5, 29.0], "elements": "O O Si O O O O Si O O O Si O O O Si O Si Si O O O O O O O Si O Si Si O O O Si O O Si O Si O Si O O O O Si O O Si O Si O O O O Si O O Si O O Si Si O O Si Si O Si Si O O O O Hf O O O O O O O O O Hf Hf O Hf Hf O O Hf O Hf O O O Hf O Hf Hf O O O O O O Hf Hf O O O Hf Hf O O Hf O Hf O O Hf O O O Hf O O O O Hf Hf O Hf O O O Hf O O O O Hf Hf La O O O Dy O O Dy Dy O Dy La O La O O O O La O", "tags": "10001001100001100100101100100110101011111001100111110011100001001111001122121112221222121112211211212121222122111212121122221221111222112111212111111111111111111111", "positions_angstrom": [[6.364, 9.167, 9.711], [10.329, 9.98, 5.304], [3.38, 1.358, 6.007], [6.757, 5.049, 8.2], [0.712, 9.393, 9.809], [6.169, 8.656, 5.503], [4.841, 9.188, 7.686], [3.476, 8.654, 11.784], [5.751, 2.247, 12.909], [3.032, 5.545, 5.078], [8.821, 7.913, 5.379], [7.364, 7.682, 6.047], [7.902, 3.769, 6.232], [7.721, 3.84, 12.689], [2.993, 2.463, 10.092], [0.332, 0.782, 6.122], [10.494, 8.426, 7.412], [4.098, 2.13, 9.006], [10.331, 9.633, 8.501], [9.469, 2.91, 8.228], [9.394, 4.367, 10.755], [4.723, 3.605, 8.828], [6.295, 7.25, 12.07], [5.075, 0.889, 9.418], [10.488, 4.592, 6.523], [1.016, 7.548, 5.113], [10.209, 3.566, 9.577], [3.54, 8.05, 5.741], [9.413, 3.357, 6.667], [5.034, 6.203, 11.821], [2.01, 2.996, 12.527], [0.295, 0.471, 7.725], [0.429, 2.364, 10.378], [10.304, 8.426, 5.782], [4.851, 5.47, 13.206], [1.853, 0.997, 5.686], [0.989, 9.87, 11.318], [5.502, 5.447, 10.487], [8.568, 0.037, 12.554], [10.092, 4.508, 13.538], [1.854, 2.201, 11.176], [9.912, 2.078, 5.8], [6.963, 6.157, 5.743], [6.745, 3.17, 10.377], [0.806, 4.635, 8.993], [3.625, 4.202, 5.844], [1.872, 6.428, 7.244], [1.826, 8.7, 12.077], [7.691, 8.574, 9.037], [3.813, 9.295, 10.294], [6.006, 4.315, 9.473], [1.969, 0.612, 11.475], [3.558, 1.579, 7.614], [3.666, 2.724, 5.155], [7.924, 1.244, 11.695], [4.946, 9.773, 9.233], [4.248, 9.259, 13.066], [4.324, 0.111, 5.54], [2.386, 6.914, 5.76], [5.187, 4.408, 6.212], [7.48, 7.823, 7.646], [7.843, 7.53, 11.685], [4.714, 9.126, 6.084], [2.556, 3.998, 7.068], [8.723, 6.367, 12.379], [9.078, 4.749, 12.333], [6.955, 2.568, 11.897], [6.549, 2.654, 16.338], [6.7, 4.818, 6.589], [1.29, 4.928, 7.48], [8.245, 7.512, 10.132], [8.77, 9.768, 8.903], [6.48, 5.698, 23.857], [1.23, 8.452, 22.097], [3.009, 3.282, 18.636], [1.222, 5.725, 21.905], [2.772, 9.893, 16.178], [3.01, 9.843, 20.211], [6.829, 5.866, 15.414], [4.734, 8.454, 22.085], [4.733, 0.479, 21.9], [6.48, 0.448, 23.853], [8.526, 4.719, 18.013], [2.978, 5.7, 23.851], [9.983, 9.572, 22.394], [8.228, 1.735, 23.49], [1.248, 4.526, 18.266], [8.229, 6.984, 23.487], [1.254, 0.644, 19.863], [2.97, 1.889, 20.13], [2.824, 6.968, 19.469], [4.73, 1.737, 23.484], [4.729, 3.203, 22.094], [4.712, 0.726, 19.819], [6.582, 4.58, 20.005], [9.98, 8.137, 23.922], [4.971, 7.346, 18.054], [8.248, 0.76, 19.817], [6.478, 8.14, 23.909], [4.738, 5.98, 19.617], [4.73, 6.989, 23.478], [8.091, 7.39, 18.037], [6.478, 2.889, 23.918], [6.526, 9.832, 20.32], [1.226, 3.2, 22.094], [9.977, 5.695, 23.857], [8.236, 8.449, 22.097], [9.85, 8.777, 18.165], [9.975, 4.319, 22.387], [9.977, 2.887, 23.915], [6.515, 7.084, 20.083], [9.92, 4.597, 20.24], [8.28, 5.918, 19.698], [2.976, 4.32, 22.387], [9.895, 9.824, 20.177], [2.983, 8.139, 23.908], [1.306, 0.783, 16.518], [9.983, 0.447, 23.866], [10.024, 3.21, 18.302], [3.032, 4.556, 20.246], [2.977, 2.888, 23.914], [2.983, 9.572, 22.383], [8.236, 0.473, 21.909], [4.731, 5.724, 21.902], [10.157, 7.105, 19.502], [1.228, 1.736, 23.486], [2.984, 0.448, 23.851], [4.674, 4.564, 18.168], [10.033, 1.859, 19.899], [4.954, 9.925, 18.31], [6.373, 3.172, 18.353], [6.48, 4.32, 22.388], [8.226, 3.196, 22.094], [1.227, 6.986, 23.486], [1.41, 1.959, 18.229], [8.22, 2.091, 18.202], [8.227, 5.723, 21.905], [1.191, 5.842, 19.806], [1.19, 9.833, 18.297], [9.949, 10.236, 16.545], [1.225, 0.477, 21.905], [0.953, 0.698, 14.521], [6.486, 9.572, 22.383], [6.469, 8.567, 18.712], [6.274, 8.017, 14.531], [0.063, 7.597, 16.686], [3.729, 7.08, 11.526], [8.022, 9.951, 18.196], [8.788, 6.211, 16.249], [2.666, 2.285, 15.764], [7.923, 9.021, 12.362], [7.901, 0.81, 16.196], [3.165, 8.734, 18.134], [10.103, 10.16, 12.094], [0.924, 2.904, 14.38], [5.81, 4.024, 14.636], [8.459, 7.992, 14.992], [10.46, 8.996, 14.638], [8.609, 0.346, 14.113], [6.078, 10.116, 15.499], [10.239, 2.623, 16.368], [4.628, 2.081, 18.236], [4.142, 0.583, 14.687], [6.461, 1.851, 19.954]]}, "structure_after_r2SCAN": {"cell_angstrom": [10.5, 10.5, 29.0], "elements": "O O Si O O O O Si O O O Si O O O Si O Si Si O O O O O O O Si O Si Si O O O Si O O Si O Si O Si O O O O Si O O Si O Si O O O O Si O O Si O O Si Si O O Si Si O Si Si O O O O Hf O O O O O O O O O Hf Hf O Hf Hf O O Hf O Hf O O O Hf O Hf Hf O O O O O O Hf Hf O O O Hf Hf O O Hf O Hf O O Hf O O O Hf O O O O Hf Hf O Hf O O O Hf O O O O Hf Hf La O O O Dy O O Dy Dy O Dy La O La O O O O La O", "tags": "10001001100001100100101100100110101011111001100111110011100001001111001122121112221222121112211211212121222122111212121122221221111222112111212111111111111111111111", "positions_angstrom": [[6.385, 9.132, 9.726], [10.329, 9.98, 5.304], [3.38, 1.358, 6.007], [6.757, 5.049, 8.2], [0.912, 9.37, 9.651], [6.169, 8.656, 5.503], [4.841, 9.188, 7.686], [3.504, 8.44, 11.653], [5.677, 2.133, 12.73], [3.032, 5.545, 5.078], [8.821, 7.913, 5.379], [7.364, 7.682, 6.047], [7.902, 3.769, 6.232], [7.765, 3.625, 12.596], [3.077, 2.508, 10.125], [0.332, 0.782, 6.122], [10.494, 8.426, 7.412], [4.119, 2.116, 9.004], [10.331, 9.633, 8.501], [9.469, 2.91, 8.228], [9.59, 4.146, 10.863], [4.723, 3.605, 8.828], [6.357, 7.103, 12.15], [5.063, 0.848, 9.423], [10.488, 4.592, 6.523], [1.016, 7.548, 5.113], [10.292, 3.459, 9.558], [3.54, 8.05, 5.741], [9.413, 3.357, 6.667], [5.083, 6.06, 11.872], [1.805, 3.049, 12.37], [0.295, 0.471, 7.725], [0.523, 2.154, 10.166], [10.304, 8.426, 5.782], [4.795, 5.461, 13.318], [1.853, 0.997, 5.686], [1.156, 9.844, 11.161], [5.647, 5.254, 10.62], [8.691, -0.102, 12.27], [9.95, 4.42, 13.778], [1.874, 2.127, 11.092], [9.912, 2.078, 5.8], [6.963, 6.157, 5.743], [6.824, 3.03, 10.246], [0.831, 4.592, 8.992], [3.625, 4.202, 5.844], [1.872, 6.428, 7.244], [1.861, 8.582, 11.928], [7.694, 8.474, 9.077], [3.831, 9.172, 10.224], [6.056, 4.236, 9.454], [2.163, 0.555, 11.399], [3.558, 1.579, 7.614], [3.666, 2.724, 5.155], [7.858, 1.066, 11.551], [4.974, 9.734, 9.225], [4.313, 8.956, 12.934], [4.324, 0.111, 5.54], [2.386, 6.914, 5.76], [5.187, 4.408, 6.212], [7.48, 7.823, 7.646], [7.88, 7.31, 11.635], [4.714, 9.126, 6.084], [2.556, 3.998, 7.068], [8.824, 6.171, 12.284], [9.11, 4.541, 12.379], [6.947, 2.43, 11.784], [6.778, 2.196, 15.851], [6.7, 4.818, 6.589], [1.29, 4.928, 7.48], [8.122, 7.247, 10.047], [8.819, 9.645, 9.056], [6.733, 5.048, 23.289], [1.483, 7.802, 21.529], [3.238, 2.609, 17.833], [1.475, 5.074, 21.337], [3.066, 9.562, 15.8], [3.249, 9.198, 19.654], [6.813, 5.317, 15.288], [4.987, 7.803, 21.517], [4.986, -0.172, 21.332], [6.734, -0.203, 23.285], [8.714, 4.106, 17.51], [3.231, 5.049, 23.283], [10.236, 8.921, 21.826], [8.481, 1.084, 22.922], [1.443, 3.921, 17.652], [8.482, 6.333, 22.919], [1.48, -0.021, 19.309], [3.185, 1.232, 19.443], [3.09, 6.344, 18.838], [4.983, 1.086, 22.916], [4.982, 2.552, 21.526], [4.942, 0.146, 19.277], [6.788, 3.962, 19.48], [10.233, 7.486, 23.354], [5.226, 6.779, 17.351], [8.482, 0.094, 19.295], [6.731, 7.489, 23.341], [4.943, 5.337, 18.985], [4.983, 6.338, 22.91], [8.339, 6.756, 17.57], [6.731, 2.238, 23.35], [6.814, 9.183, 19.774], [1.479, 2.549, 21.526], [10.23, 5.044, 23.289], [8.489, 7.798, 21.529], [10.056, 8.096, 17.59], [10.228, 3.668, 21.819], [10.23, 2.236, 23.347], [6.681, 6.44, 19.5], [10.179, 3.96, 19.673], [8.526, 5.326, 19.141], [3.23, 3.67, 21.819], [10.111, 9.153, 19.626], [3.236, 7.488, 23.34], [1.395, 0.18, 16.014], [10.236, -0.204, 23.298], [10.237, 2.606, 17.903], [3.301, 3.922, 19.597], [3.23, 2.238, 23.346], [3.236, 8.921, 21.815], [8.488, -0.178, 21.341], [4.984, 5.073, 21.334], [10.457, 6.447, 18.89], [1.481, 1.085, 22.918], [3.237, -0.203, 23.283], [4.946, 3.988, 17.468], [10.259, 1.202, 19.436], [5.214, 9.32, 17.808], [6.658, 2.588, 17.902], [6.733, 3.67, 21.82], [8.479, 2.545, 21.526], [1.48, 6.335, 22.918], [1.534, 1.316, 17.708], [8.445, 1.491, 17.753], [8.48, 5.073, 21.337], [1.493, 5.178, 19.227], [1.373, 9.133, 17.77], [10.181, 9.637, 15.971], [1.478, -0.174, 21.337], [1.456, 0.648, 14.132], [6.74, 8.921, 21.815], [6.715, 7.95, 18.176], [6.058, 7.452, 14.651], [0.148, 6.983, 15.999], [3.788, 6.877, 11.379], [8.266, 9.327, 17.629], [8.923, 5.48, 15.632], [3.035, 2.342, 15.731], [8.219, 8.82, 12.123], [8.069, 0.354, 15.792], [3.401, 8.189, 17.622], [10.226, 10.208, 11.77], [1.186, 2.811, 14.404], [5.446, 3.703, 14.763], [8.322, 7.482, 14.693], [10.241, 8.362, 14.074], [8.855, 0.09, 13.829], [6.246, 9.735, 15.13], [10.341, 2.042, 15.946], [4.943, 1.485, 17.694], [4.43, 0.317, 14.349], [6.703, 1.218, 19.471]]}, "notes_on_the_results": {"known_limit": "Where our DFT code holds a lanthanide's 4f shell in the core, it uses pslibrary's PAW files with an added f projector. That projector was set by agreement with VASP, so a repeat in VASP isn't wholly independent. "}, "run_times": ["melt and quench of 2 cells with the learned potential PET-MAD, 64 runs (164 atoms): 2,774 to 5,912 s each on 4 vCPUs (AMD EPYC, Intel Xeon).", "r²SCAN relaxation in our DFT code, 128 runs (164 atoms): 111 to 2,070 s each on 16 vCPUs (AMD EPYC, Intel Xeon).", "HSE06 single point in our DFT code, 4 runs (164 atoms): 469 to 1,177 s each on 16 vCPUs (AMD EPYC, Intel Xeon)."]}